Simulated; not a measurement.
{"formula": "Y2IrAl4Ge2", "space_group": "I4/mmm", "property": "phonon-limited electrical resistivity", "method": {"name": "Harmonic phonons and their coupling to the electrons by linear response in r²SCAN, without spin–orbit coupling, and then the Boltzmann equation, whose result our own script scales to the converged plasma energy", "program": "dft", "known_error": "In our tests it gave 0.35 to 1.6 times the measured resistivities of 37 compounds, and typically 0.85 times."}, "notes": ["The mesh of phonons stands for a supercell 13 Å wide. The electrons' smearing of 0.4 eV, with which the phonons were calculated, can hide a weak charge-density wave. For the sums over the Fermi surface, the phonons and their coupling were interpolated onto a much denser mesh.", "The resistivity that is given without an axis is the inverse of the conductivity's mean over directions, the mean free path is a mean too, and the plasma energy a root mean square.", "Spin–orbit coupling is left out, which may matter with Ir.", "In our tests on 20 superconductors, λ in r²SCAN was typically 1.5 times the value inferred from experiment."], "caution": "Some of these results are doubtful; see the notes after them.", "structure": {"cell": {"a": 4.205, "c": 19.559}, "sites": [["Y", "4e", 0, 0, 0.1845], ["Ir", "2a", 0, 0, 0], ["Al", "8g", 0, 0.5, 0.0683], ["Ge", "4e", 0, 0, 0.3362]], "relaxed_in": "r²SCAN", "starting_structure": "a guess, made by putting other elements into another crystal's structure, and relaxing or resizing it with learned potentials"}, "values": {"resistivity_300K_microohm_cm": 27, "resistivity_by_axis_300K_microohm_cm": {"a": 21, "c": 77}, "resistivity_rise_300K_percent_per_K": 0.37, "resistivity_77K_microohm_cm": 4.0, "resistivity_of_8nm_wire_along_best_of_three_axes_300K_microohm_cm": 39, "current_weighted_mean_free_path_300K_nm": 11, "drude_lifetime_300K_fs": 17, "electronic_thermal_conductivity_by_wiedemann_franz_300K_W_per_m_K": 27, "plasma_energy_eV": 3.2, "plasma_energy_by_axis_eV": {"a": 3.7, "c": 1.8}, "root_mean_square_fermi_speed_1e6_m_per_s": 0.59, "states_of_both_spins_at_fermi_level_per_eV_per_atom": 0.22, "electron_phonon_coupling_lambda": 0.23, "transport_electron_phonon_coupling": 0.25, "phonon_energy_below_which_half_of_the_transport_coupling_lies_meV": 17, "phonon_energy_below_which_half_of_the_resistivity_at_77K_lies_meV": 16}, "ground_state": {"method": "r²SCAN", "program": "dft", "energy_above_hull_meV_per_atom": 0, "magnetic_order": "none"}, "notes_on_the_results": {"notes": ["In μΩ cm, the resistivity is 1207 times the transport coupling, λ_tr, over the square of the plasma energy in eV, times 0.95 for how fully 300 K excites the phonons, and times 0.97 for the rest: the current favours the states that scatter least, and the bands change within kT of the Fermi level. The rise with temperature and the value at 77 K are by Ziman's formula, which at 77 K lay 10 to 80% above the full Boltzmann equation in our tests.", "The wire is a square one along a, the best of three directions at right angles, whose walls scatter every electron diffusely. Wires in other directions may differ: in our two tests on cubic metals, they gave up to 7% more in NiAl, and about twice as much in ReO₃.", "The mean free path isn't scaled to the converged plasma energy, and its convergence with the mesh for the Fermi surface wasn't checked. With an eighth of the points on the mesh for the Fermi surface, the resistivity comes out within 1%, and the wire's differs by under 1%. The full mesh's density of states is within 3% of the converged one. The phonons' own mesh wasn't refined. The phonons were calculated directly at none of the wavevectors that would double the primitive cell, so an instability there could be missed."]}, "run_times": {"this_property": ["r²SCAN single point, 2 runs (9 atoms): 5 s (64 k-points) and 12 s (576 k-points) on 4 vCPUs (Intel Xeon).", "r²SCAN relaxation (9 atoms, 243 k-points, 4 steps): 21 s on 4 vCPUs (Intel Xeon).", "r²SCAN DFPT electron–phonon coupling with its ground state, Boltzmann resistivity and Eliashberg equations (9 atoms, 243 k-points, 9-point q-mesh, 4,608-point fine k- and q-mesh): 25 min on 60 vCPUs (Intel Xeon).", "Together these used 25 vCPU-hours."]}}